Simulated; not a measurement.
{"formula": "PbVO3Cl", "space_group": "Pnma", "property": "relaxed structure and formation energy", "method": {"name": "r²SCAN+rVV10", "program": "dft", "known_error": "On layered crystals in our tests, it missed measured formation enthalpies by 0.08 eV per atom and volumes by 1.9% on average. Its competing phases and elements may have used any of our builds. Put on one zero, their energies agreed within 0.13 meV per atom in nine of ten, but about one magnetic run in fifty ended in another state."}, "notes": ["The values with spin–orbit coupling rest on a further run, with no atom moved. All the others leave it out. In our tests on four compounds of Pb, formation energies lay 0.12 eV per atom below measured enthalpies on average without the coupling, and 0.03 below with it.", "The hull is built from a list of measured and predicted phases of these elements, in the same method. Most of those were relaxed by a learned potential and then loosely by DFT, which in a few left the potential's cell as it was.", "In our tests the cohesive energies of 22 transition metals missed by 0.4 eV per atom on average, and a compound carries its elements' errors in proportion.", "Without spin–orbit coupling, which lowers free atoms of Tl, Pb, Bi and Po, the cohesive energy is too high.", "A label such as O1 counts that element's sites, in the structure's order.", "The formation energy is relative to fcc Pb, bcc V, O₂ molecules and Cl₂ molecules.", "Our list of phases has no other structure of this formula, so none was compared.", "In our tests on thirteen oxides of pentavalent V, the gap in r²SCAN was from 13% narrower than the measured one to 30% wider, and more often wider."], "structure": {"cell": {"a": 10.026, "b": 5.247, "c": 7.093}, "sites": [["Pb", "4c", 0.1743, 0.25, 0.1051], ["V", "4c", 0.0287, 0.25, 0.5684], ["O", "4c", 0.1404, 0.25, 0.7313], ["O", "8d", 0.0894, 0.0061, 0.3875], ["Cl", "4c", 0.3951, 0.25, 0.4461]], "relaxed_in": "r²SCAN+rVV10", "before_relaxation": {"source": "a measured one from the Crystallography Open Database", "space_group": "Pnma", "cell": {"a": 10.022, "b": 5.287, "c": 7.171}, "sites": [["Pb", "4c", 0.1701, 0.25, 0.1154], ["V", "4c", 0.0274, 0.25, 0.5681], ["O", "4c", 0.1401, 0.25, 0.7284], ["O", "8d", 0.0892, 0.0084, 0.3867], ["Cl", "4c", 0.3951, 0.25, 0.447]]}}, "values": {"formation_energy_eV_per_atom": -2.136, "energy_above_hull_meV_per_atom": 0, "cohesive_energy_eV_per_atom": 5.12, "band_gap_eV": 2.29, "gap_is_direct": false, "least_direct_gap_eV": 2.39, "density_g_per_cm3": 6.08, "volume_Å3_per_atom": 15.55, "magnetic_order": "none", "formation_energy_with_spin_orbit_eV_per_atom": -2.08, "band_gap_with_spin_orbit_eV": 2.26, "least_direct_gap_with_spin_orbit_eV": 2.37, "dimensions_of_bonding": 2, "is_polar": false, "nearest_neighbours_Å": {"V–O": 1.61, "Pb–O": 2.53, "Pb–Cl": 2.82}, "neighbours": {"Pb": "3 O (2 at 2.53 and 1 at 2.67 Å) and 4 Cl (1 at 2.82, 2 at 2.94 and 1 at 3.28 Å) [4 more O at 3.13 to 3.34 Å]", "V": "5 O (1 at 1.61, 2 at 1.82 and 2 at 1.91 Å) [VO₅ square pyramid]", "O1": "1 V at 1.61 Å and 1 Pb at 2.67 Å (V–O–Pb 143°)", "O2": "2 V at 1.82 and 1.91 Å (100° apart) and 1 Pb at 2.53 Å", "Cl": "4 Pb (1 at 2.82, 2 at 2.94 and 1 at 3.28 Å)"}, "shortest_distances_of_other_pairs_Å": {"V–V": 2.86, "Pb–V": 3.6}, "lowest_mixture_of_other_formulas": [{"formula": "PbV2O6", "space_group": "R-3", "share_of_atoms": 0.75, "formation_energy_eV_per_atom": -2.34, "structure_is_by_analogy": true}, {"formula": "PbCl2", "space_group": "Pnma", "share_of_atoms": 0.25, "formation_energy_eV_per_atom": -1.464, "structure_is_from": "the Materials Project"}], "energy_above_that_mixture_meV_per_atom": -15}, "measured": ["Measured at 153 K: a = 10.022 Å, b = 5.287 Å and c = 7.171 Å (Sahin and Emirdag-Eanes, Zeitschrift für Kristallographie - New Crystal Structures 222, 159, 2007; COD 8102966). The relaxed volume is 1.8% smaller. In the measured cell, the relaxed fractional coordinates put every atom within 0.09 Å of its measured place.", "Measured: band gap 2.25 eV (powder, diffuse reflectance)."], "notes_on_the_results": {"notes": ["DFT reaches this structure both by itself and after a learned potential has taken the relaxation's first steps. No distortion of lower symmetry was looked for, except any that an order of spins or orbitals brings, so the crystal may be unstable against one.", "Through its 3 O and 4 Cl, Pb shares edges with 2 Pb and 1 V, and corners with 8 Pb and 3 V. Through its 5 O, V shares edges with 1 Pb and 2 V, and corners with 3 Pb.", "The strongest bonds, judged by their lengths, form layers, and the shortest contact between those is Pb–O at 3.13 Å.", "No moments survive from a start with parallel spins.", "The band gap is indirect, from a point near k = (0.13, 0, 0) to the zone-boundary point k = (0.5, 0, 0.5). The least direct gap lies at Γ. Here k is in the reciprocal axes of the conventional cell."]}, "run_times": {"relaxation_and_ground_state": ["The learned potential PET-OMat, first guess at the structure, which DFT may not use (24 atoms): 11 s on 4 vCPUs (AMD EPYC).", "r²SCAN+rVV10 single point, 2 runs (24 atoms, 36 k-points, spin-polarised): 11 to 15 s each on 16 vCPUs (AMD EPYC).", "r²SCAN+rVV10 single point (24 atoms, 16 k-points): 15 s on 4 vCPUs (AMD EPYC).", "r²SCAN+rVV10 relaxation, 4 runs (24 atoms): from 9 s (16 k-points, 3 steps) to 18 s (36 k-points, 9 steps) on 16 vCPUs (AMD EPYC), summing to 52 s.", "r²SCAN+rVV10 single point with band energies, 3 runs (24 atoms, 36 k-points): from 9 s (bands at 46 k-points) to 14 s (bands at 64 k-points) on 16 vCPUs (AMD EPYC), summing to 32 s.", "r²SCAN+rVV10+SOC single point with band energies (24 atoms, 16 k-points, bands at 14 k-points): 18 s on 16 vCPUs (AMD EPYC).", "Together these used 36 vCPU-minutes."]}}